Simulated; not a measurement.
{"formula": "NiV3(PO4)6", "space_group": "P1", "property": "Bader charges", "method": {"name": "r²SCAN+U (U = 2.4 eV on Ni and 1 eV on V), with Bader's analysis of the density", "program": "our DFT code", "known_error": "In our tests on over 100 crystals, our DFT code's and VASP's mean charges of an element differed by 0.01 e in the median, and by about 0.3 e at most, in perchlorates, where our DFT code's match a calculation with all the electrons."}, "notes": ["Sites are numbered by element in the order of the structure's list, and are given only where an element's atoms differ by 0.05 e or more.", "A Bader charge is not an oxidation state: in a salt it's usually smaller, and in an alloy it also counts how the atoms share the space.", "Our own script averages the atoms' charges, and gives any maximum of the density on a bond between two like atoms of a non-metal or metalloid to those atoms.", "The remaining notes are on the crystal's structure and ground state.", "In our tests on oxides, the gap in r²SCAN with a U missed measured ones by 0.5 eV on average, and was about as often too wide as too narrow.", "r²SCAN+U can choose the wrong magnetic order, or give one to a crystal that really has none.", "With a U, an order of the d orbitals can distort a crystal far more than it really does."], "caution": "The crystal's structure or ground state is in some doubt; see the notes after the results.", "structure": {"cell": {"a": 8.195, "b": 8.241, "c": 8.537, "alpha": 61.47, "beta": 89.79, "gamma": 60.5}, "sites": [["Ni", "1a", 0, 0, 0], ["V", "1a", 0.2161, 0.5616, 0.6549], ["V", "1a", 0.4918, 0.0112, 0.4852], ["V", "1a", 0.7108, 0.5732, 0.1382], ["P", "1a", 0.1052, 0.0693, 0.3093], ["P", "1a", 0.3221, 0.0672, 0.8227], ["P", "1a", 0.3811, 0.5059, 0.3152], ["P", "1a", 0.604, 0.5118, 0.8162], ["P", "1a", 0.8241, 0.7956, 0.3127], ["P", "1a", 0.8843, 0.7929, 0.8181], ["O", "1a", 0.0861, 0.6546, 0.7982], ["O", "1a", 0.1286, 0.0445, 0.1443], ["O", "1a", 0.1484, 0.8619, 0.49], ["O", "1a", 0.1613, 0.0256, 0.8392], ["O", "1a", 0.1954, 0.6702, 0.1571], ["O", "1a", 0.2553, 0.1223, 0.3377], ["O", "1a", 0.2562, 0.2903, 0.8025], ["O", "1a", 0.3563, 0.4853, 0.5008], ["O", "1a", 0.3636, 0.0973, 0.6382], ["O", "1a", 0.4431, 0.4689, 0.7973], ["O", "1a", 0.4663, 0.2756, 0.345], ["O", "1a", 0.5141, 0.8887, 0.9853], ["O", "1a", 0.5298, 0.7385, 0.6357], ["O", "1a", 0.5481, 0.5469, 0.2822], ["O", "1a", 0.5871, 0.544, 0.9816], ["O", "1a", 0.6229, 0.9167, 0.3406], ["O", "1a", 0.7304, 0.9053, 0.6372], ["O", "1a", 0.8022, 0.3376, 0.8376], ["O", "1a", 0.8263, 0.6295, 0.274], ["O", "1a", 0.8344, 0.9783, 0.1534], ["O", "1a", 0.8631, 0.617, 0.9802], ["O", "1a", 0.8642, 0.9697, 0.8436], ["O", "1a", 0.901, 0.2701, 0.2728], ["O", "1a", 0.986, 0.6545, 0.497]], "relaxed_in": "r²SCAN+U (U = 2.4 eV on Ni and 1 eV on V)", "starting_structure": "a calculated one from the Materials Project"}, "values": {"mean_charges_e": {"Ni": 1.65, "V": 2.51, "P": 3.9, "O": -1.36}, "charges_of_unlike_sites_e": {"O1": -1.31, "O2": -1.38, "O3": -1.41, "O4": -1.37, "O5": -1.46, "O6": -1.31, "O7": -1.29, "O8": -1.37, "O9": -1.36, "O10": -1.29, "O11": -1.31, "O12": -1.39, "O13": -1.35, "O14": -1.31, "O15": -1.34, "O16": -1.32, "O17": -1.38, "O18": -1.45, "O19": -1.33, "O20": -1.38, "O21": -1.36, "O22": -1.38, "O23": -1.33, "O24": -1.39}, "mean_basin_volumes_Å3": {"Ni": 7.4, "V": 6.1, "P": 2.8, "O": 15.2}}, "ground_state": {"method": "r²SCAN+U", "program": "our DFT code", "energy_above_hull_meV_per_atom": 60, "magnetic_order": "ferromagnetic"}, "notes_on_the_results": {"notes": ["The basins leave out 3% of the cell, where the density is under 0.001 electrons per bohr³.", "The remaining notes are on the crystal's structure and ground state.", "The crystal's relaxation began in space group R3 with 34 atoms in the primitive cell, and didn't keep that symmetry.", "The spins lie 8.2 Å or more apart and hardly couple, so they would be paramagnetic at all but the lowest temperatures."]}, "run_times": {"this_property": ["Our DFT code, r²SCAN+U single point with Bader charges (34 atoms, 5×5×5 k-mesh, spin-polarised): 4.6 min on 16 vCPUs (AMD EPYC)."]}}